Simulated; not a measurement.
{"series": "Crystals of W with 3 ligands bound by 1 C, 1 ligand bound by 6 C", "what_changes": "the ligands, or the crystal's form", "about": "These values are gathered from the members' own records, and the series may have further members that aren't given here. A pair of members is compared in the methods that have both. The methods disagree on it if two put it in opposite orders, each by more than any stated margin, and it's otherwise too close to tell if one is within that margin. Signs are counted likewise. A percentage is null where the mean size is within the margin. Agreement between methods doesn't show that they're right.", "quantities": [{"quantity": "the static energy of sublimation, in kJ/mol", "methods_and_checks": ["Plane-wave PAW DFT in VASP 6.6.1, at 520 eV, without spin–orbit coupling. rev-vdW-DF2 relaxed the crystal, with its cell and in its starting symmetry unless a mode at Γ proved clearly unstable, and the free molecule. r²SCAN-D4, r²SCAN+rVV10 and, in all but the dearest crystals, PBE0-D4 are single points on those structures. The compound is taken to stay this crystal and to evaporate whole: melting, other crystal forms, the loss of a ligand and decomposition weren't calculated, so a value doesn't show that it can be sublimed. In a check against measurements, rev-vdW-DF2 met our marks for enthalpies and temperatures, but missed our mark for changes between like compounds. They're mostly halides, carbonyls, cyclopentadienyls and β-diketonates, with no amide or alkoxide. Some vibrations, single points and gases' shapes were redone after its first scores. On 69 measured crystals the enthalpy's mean error was 13% in rev-vdW-DF2, 13% in r²SCAN-D4, 19% in r²SCAN+rVV10 and 11% in PBE0-D4, with biases of +8%, +3%, +17% and +3%. Part of that is the measurements', as two of one compound differ by 13% on average, in the 39 that have several. In rev-vdW-DF2 the change between 92 like pairs was off by 14 kJ/mol (81% of its mean size), with the right sign in 40 of the 53 changes of 10 kJ/mol or more. On 29, the kelvins at which a measured pressure is reached were off by 8%, 12%, 8% and 12%, in that order of methods, and the pressures by a mean 1.0, 1.6, 1.0 and 1.7 powers of ten. For the 16 metal-organics, hypothetical packings included, log10 of the calculated pressure over the measured one averaged +1.2, +1.9, +0.1 and +2.4, and 9 M(acac)3's entropies of sublimation were 12 to 20% too high, which r²SCAN+rVV10's high enthalpies offset. Hypothetical packings were off by 24% in 25 enthalpies and 15% in 6 temperatures, in rev-vdW-DF2. The worst temperature, ZrBr4's, was off by -44%."], "members": [{"member": "W(C6H6)(CO)3 (C6H6 is c1ccccc1) in P2_1/m, COD 2007227", "note": "Free W(C6H6)(CO)3 has 1 mode under 15 cm⁻¹ in size. Unless it's only a group's turning, such a mode swings too far in the harmonic model, and each may overstate the pressure two to four times.", "rev-vdW-DF2": 112.4, "r²SCAN-D4": 111.0, "r²SCAN+rVV10": 123.5, "PBE0-D4": 111.2}, {"member": "W(C8H10)(CO)3 (C8H10 is Cc1cccc(C)c1) in P2_1/m, hypothetical, packed as its analogue in COD 2203490", "rev-vdW-DF2": 113.8, "r²SCAN-D4": 108.6, "r²SCAN+rVV10": 121.2, "PBE0-D4": 110.2}, {"member": "W(C9H12)(CO)3 (C9H12 is [CH2-]CCC[c-]1cccc1) in P2_1/c, COD 7006313", "rev-vdW-DF2": 108.5, "r²SCAN-D4": 100.2, "r²SCAN+rVV10": 115.3, "PBE0-D4": 97.6}, {"member": "W(C8H10O2)(CO)3 (C8H10O2 is COc1cccc(OC)c1) in Pnma, hypothetical, packed as its analogue in COD 2203491", "rev-vdW-DF2": 132.8, "r²SCAN-D4": 128.4, "r²SCAN+rVV10": 145.3, "PBE0-D4": 123.9}, {"member": "W(C11H14)(CO)3 (C11H14 is CC1Cc2ccccc2C1C) in P2_12_12_1, hypothetical, packed as its analogue in COD 4116396", "rev-vdW-DF2": 121.5, "r²SCAN-D4": 115.6, "r²SCAN+rVV10": 130.3, "PBE0-D4": 113.8}, {"member": "W(C9H14Si)(CO)3 (C9H14Si is C[Si](C)(C)c1ccccc1) in P-1, hypothetical, packed as its analogue in COD 2009578", "rev-vdW-DF2": 120.0, "r²SCAN-D4": 113.9, "r²SCAN+rVV10": 127.2, "PBE0-D4": 115.2}, {"member": "W(C12H18)(CO)3 (C12H18 is Cc1c(C)c(C)c(C)c(C)c1C) in Pbca, hypothetical, packed as its analogue in COD 4077189", "rev-vdW-DF2": 132.9, "r²SCAN-D4": 125.1, "r²SCAN+rVV10": 142.7, "PBE0-D4": 119.0}, {"member": "W(C10H16Si)(CO)3 (C10H16Si is Cc1ccc([Si](C)(C)C)cc1) in P2_1/c, hypothetical, packed as its analogue in COD 2212960", "rev-vdW-DF2": 126.1, "r²SCAN-D4": 118.1, "r²SCAN+rVV10": 133.0, "PBE0-D4": 117.6}], "agreement": {"margin": 2.0, "all methods": {"on_each_member's_sign": {"agree": 8, "disagree": 0}, "on_each_pair's_order": {"agree": 24, "disagree": 0, "too_close_to_tell": 4}}, "r²SCAN-D4 against rev-vdW-DF2": {"on_each_member's_sign": {"agree": 8, "disagree": 0}, "on_each_pair's_order": {"agree": 25, "disagree": 0, "too_close_to_tell": 3}, "mean_difference": -5.89, "mean_absolute_difference_as_percent_of_the_mean_size": 4.9, "mean_absolute_difference_in_changes_between_members_as_percent_of_their_mean_size": 23.9}, "r²SCAN+rVV10 against rev-vdW-DF2": {"on_each_member's_sign": {"agree": 8, "disagree": 0}, "on_each_pair's_order": {"agree": 25, "disagree": 0, "too_close_to_tell": 3}, "mean_difference": 8.81, "mean_absolute_difference_as_percent_of_the_mean_size": 7.3, "mean_absolute_difference_in_changes_between_members_as_percent_of_their_mean_size": 22.5}, "PBE0-D4 against rev-vdW-DF2": {"on_each_member's_sign": {"agree": 8, "disagree": 0}, "on_each_pair's_order": {"agree": 24, "disagree": 0, "too_close_to_tell": 4}, "mean_difference": -7.44, "mean_absolute_difference_as_percent_of_the_mean_size": 6.1, "mean_absolute_difference_in_changes_between_members_as_percent_of_their_mean_size": 44.5}}}, {"quantity": "the temperature at which the crystal's vapour pressure is 133 Pa, in K", "methods_and_checks": ["Plane-wave PAW DFT in VASP 6.6.1, at 520 eV, without spin–orbit coupling. rev-vdW-DF2 relaxed the crystal, with its cell and in its starting symmetry unless a mode at Γ proved clearly unstable, and the free molecule. r²SCAN-D4, r²SCAN+rVV10 and, in all but the dearest crystals, PBE0-D4 are single points on those structures. The compound is taken to stay this crystal and to evaporate whole: melting, other crystal forms, the loss of a ligand and decomposition weren't calculated, so a value doesn't show that it can be sublimed. Every method shares rev-vdW-DF2's harmonic vibrations. The crystal has no thermal expansion or disorder, which overstates the entropy of sublimation and the pressure. The gas is ideal, with one conformer and any mirror image. Above its melting point the real pressure is the liquid's, which is lower. In a check against measurements, rev-vdW-DF2 met our marks for enthalpies and temperatures, but missed our mark for changes between like compounds. They're mostly halides, carbonyls, cyclopentadienyls and β-diketonates, with no amide or alkoxide. Some vibrations, single points and gases' shapes were redone after its first scores. On 69 measured crystals the enthalpy's mean error was 13% in rev-vdW-DF2, 13% in r²SCAN-D4, 19% in r²SCAN+rVV10 and 11% in PBE0-D4, with biases of +8%, +3%, +17% and +3%. Part of that is the measurements', as two of one compound differ by 13% on average, in the 39 that have several. In rev-vdW-DF2 the change between 92 like pairs was off by 14 kJ/mol (81% of its mean size), with the right sign in 40 of the 53 changes of 10 kJ/mol or more. On 29, the kelvins at which a measured pressure is reached were off by 8%, 12%, 8% and 12%, in that order of methods, and the pressures by a mean 1.0, 1.6, 1.0 and 1.7 powers of ten. For the 16 metal-organics, hypothetical packings included, log10 of the calculated pressure over the measured one averaged +1.2, +1.9, +0.1 and +2.4, and 9 M(acac)3's entropies of sublimation were 12 to 20% too high, which r²SCAN+rVV10's high enthalpies offset. Hypothetical packings were off by 24% in 25 enthalpies and 15% in 6 temperatures, in rev-vdW-DF2. The worst temperature, ZrBr4's, was off by -44%."], "members": [{"member": "W(C6H6)(CO)3 (C6H6 is c1ccccc1) in P2_1/m, COD 2007227", "note": "Free W(C6H6)(CO)3 has 1 mode under 15 cm⁻¹ in size. Unless it's only a group's turning, such a mode swings too far in the harmonic model, and each may overstate the pressure two to four times.", "rev-vdW-DF2": 416.0, "r²SCAN-D4": 411.0, "r²SCAN+rVV10": 461.0, "PBE0-D4": 411.0}, {"member": "W(C8H10)(CO)3 (C8H10 is Cc1cccc(C)c1) in P2_1/m, hypothetical, packed as its analogue in COD 2203490", "rev-vdW-DF2": 412.0, "r²SCAN-D4": 392.0, "r²SCAN+rVV10": 441.0, "PBE0-D4": 398.0}], "agreement": {"margin": 5.0, "all methods": {"on_each_member's_sign": {"agree": 2, "disagree": 0}, "on_each_pair's_order": {"agree": 0, "disagree": 0, "too_close_to_tell": 1}}, "r²SCAN-D4 against rev-vdW-DF2": {"on_each_member's_sign": {"agree": 2, "disagree": 0}, "on_each_pair's_order": {"agree": 0, "disagree": 0, "too_close_to_tell": 1}, "mean_difference": -12.5, "mean_absolute_difference_as_percent_of_the_mean_size": 3.0, "mean_absolute_difference_in_changes_between_members_as_percent_of_their_mean_size": null}, "r²SCAN+rVV10 against rev-vdW-DF2": {"on_each_member's_sign": {"agree": 2, "disagree": 0}, "on_each_pair's_order": {"agree": 0, "disagree": 0, "too_close_to_tell": 1}, "mean_difference": 37.0, "mean_absolute_difference_as_percent_of_the_mean_size": 8.9, "mean_absolute_difference_in_changes_between_members_as_percent_of_their_mean_size": null}, "PBE0-D4 against rev-vdW-DF2": {"on_each_member's_sign": {"agree": 2, "disagree": 0}, "on_each_pair's_order": {"agree": 0, "disagree": 0, "too_close_to_tell": 1}, "mean_difference": -9.5, "mean_absolute_difference_as_percent_of_the_mean_size": 2.3, "mean_absolute_difference_in_changes_between_members_as_percent_of_their_mean_size": null}}}]}